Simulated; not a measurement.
{"formula": "C9H7NO4Zn", "space_group": "C2/c", "property": "point defect", "of": {"defect": "F on O's site", "site": ["O", "8f", 0.0584, 0.097, 0.5719]}, "method": {"name": "r²SCAN+rVV10 supercell at one k-point, searched from several starting structures in PBEsol, relaxed in VASP, given its energies by single points in our DFT code, corrected for its size, and set against HSE06's band edges", "program": "VASP 6.6.1 for the supercells' structures, with our DFT code for their energies, our DFT code for the band edges and the permittivity, and pydefect 0.10.1 for the correction", "known_error": "Twenty donors' levels were 0.15 eV from measured ones on average, but the seven deeper than 0.1 eV were 0.4 off and the worst 1.4; formation energies were 0.5 eV off for Schottky and Frenkel pairs, nearly all in halides, and a like calculation of neutral oxygen vacancies was 0.8 eV off. All those tests but the oxygen vacancies' had VASP's energies for the supercells, and not our DFT code's. The cells weren't relaxed again in our DFT code, which would usually change the energies only slightly. A capture's relaxation and emission peak are more sensitive to that."}, "notes": ["Charges from +1 to −3 were calculated, in a supercell of 88 atoms whose images lie 8.5 Å apart. There, at one mean-value k-point, away from Γ, VASP relaxed 18 defect structures with PBEsol, and then, with r²SCAN+rVV10, the best at each charge that the defect held. A relaxation stops, often at its first step in the second functional, once it is predicted to gain under 4 meV more in the first or 8 meV in the second, and that gain is counted. One that runs out of steps may have up to 50 meV left. The size correction (after Kumagai and Oba) uses a static permittivity of 4.2 to 5.0 by axis. Of two sites it is on the one that is lowest at a charge of +1, by 0.27 eV in PBEsol. Its other charges were started only there, and on another site its levels may differ.", "The remaining notes are on the crystal's structure and ground state.", "The gap in r²SCAN+rVV10 is typically 20 to 30% too narrow, by our tests."], "caution": "Some of these results are doubtful; see the notes after them.", "values": {"host_band_gap_eV": 4.69, "stable_charges": [1, 0, -1], "transition_levels": [{"charges": "+1/0", "above_valence_band_eV": 3.11, "below_conduction_band_eV": 1.58}, {"charges": "0/-1", "above_valence_band_eV": 4.44, "below_conduction_band_eV": 0.25}], "formation_energy_with_fermi_level_at_valence_band_top_eV": {"+1": -0.79, "0": 2.32, "-1": 6.76, "-2": 12.32}, "formation_energy_with_fermi_level_in_mid_gap_eV": 1.56, "growth_for_these_energies": {"chemical_potentials_from_elements_at_0_K_eV": {"F": -3.75, "O": -2.45}, "in_equilibrium_with": ["the phases into which the crystal would decompose, in its place", "elemental C", "solid H₂O from the Materials Project", "solid ZnO from the Materials Project", "solid (NH₄)₂CO₃·H₂O from OQMD", "solid NH₄F from the Materials Project", "solid Zn₇(CO₃)₂(OH)₁₀ from the Materials Project"]}, "unpaired_electrons": {"+1": 0, "0": 1, "-1": 0}, "capture_of_a_carrier": {"charge_before": 0, "captures": "hole", "zero_phonon_line_eV": 3.11, "relaxation_energy_eV": 0.54, "mean_phonon_energy_meV": 137, "huang_rhys_factor": null, "classical_barrier_to_nonradiative_capture_eV": null, "emission_peak_if_radiative_eV": 2.56, "emission_width_at_300_K_eV": 0.64}}, "structure": {"cell": {"a": 8.498, "b": 13.953, "c": 7.169, "beta": 112.53}, "sites": [["N", "4e", 0, 0.2316, 0.25], ["H", "4e", 0, 0.5061, 0.25], ["H", "8f", 0.1311, 0.2361, 0.8008], ["H", "8f", 0.1512, 0.3185, 0.6243], ["H", "8f", 0.2265, 0.165, 0.118], ["Zn", "4e", 0, 0.0846, 0.25], ["C", "4e", 0, 0.4284, 0.25], ["C", "8f", 0.1385, 0.2787, 0.2503], ["C", "8f", 0.1448, 0.3789, 0.2606], ["C", "8f", 0.1943, 0.0663, 0.7025], ["C", "8f", 0.2208, 0.2805, 0.7653], ["O", "8f", 0.0584, 0.097, 0.5719], ["O", "8f", 0.2093, 0.01, 0.304]], "relaxed_in": "r²SCAN+rVV10", "starting_structure": "a measured one from the Crystallography Open Database"}, "ground_state": {"method": "r²SCAN+rVV10", "program": "our DFT code", "energy_above_hull_meV_per_atom": 161, "magnetic_order": "none"}, "notes_on_the_results": {"notes": ["Aligned by the mean electrostatic potential, HSE06's valence-band top lies 0.64 eV below r²SCAN+rVV10's, and its conduction-band bottom 0.42 eV above r²SCAN+rVV10's, whose gap is 3.63 eV with the supercell's settings. Unless it is said below, a deep level stays put while those edges move, so its depth changes by that edge's shift.", "The formation energies and levels are from single points in our DFT code with r²SCAN+rVV10, at the same k-point, on the structures that VASP relaxed: the perfect cell's and the defect's at charges of +1, 0, −1 and −2. The elements' energies are our DFT code's too, as the chemical potentials are. The structures, the spins, the orbitals that decide which states count and the relaxation that follows a capture are VASP's. So are r²SCAN's own gap and band edges above, and the energy by which the perfect crystal traps a carrier, which therefore compares only roughly with the energies here.", "At a charge of +1, it has 1 C at 1.35 Å, where O had 1 C at 1.25 Å, and lies 0.3 Å off the site. At a charge of 0, with one unpaired electron and 74% of the atoms' spin on four C and one O, it has 1 C at 1.39 Å, where O had 1 C at 1.25 Å, and lies 0.4 Å off the site. At a charge of −1, it has 2 H at 1.71 to 1.94 Å and 1 Zn at 2.00 Å, where O had 1 C at 1.25 Å and 1 Zn at 2.17 Å (of which 1 C is now 2.61 Å away), and lies 1.5 Å off the site, and one Zn atom has moved 0.9 Å towards the defect's site.", "By these energies the crystal can't form from H₂, N₂ and O₂ at 1000 K and 1 bar (−0.71 eV for H, −1.03 eV for N and −1.10 eV for O), so, of the growths that its competing phases allow, the one that needs the least of those gases is taken, whether or not it is the best. These energies put the crystal 161 meV per atom above its competing phases of other formulas, so it is taken as level with them, which narrows the chemical potentials' range or fixes them.", "At a charge of 0 the defect can capture a hole from the valence-band top, which frees 3.11 eV. The atoms then move, by 1.6 amu^½ Å in mass-weighted distance, and give 0.54 eV to phonons, so the emission peaks at 2.56 eV. Of that relaxation, 0.20 eV is the correction for the cell's size, mostly for the ions' polarisation beyond it. The motion and its forces are only those within the cell. By the forces that set off that motion, the phonons' mean energy is 137 meV. That makes the band 0.64 eV wide at half its height in the cold, and 0.64 eV at 300 K. The classical barrier to capture and the Huang–Rhys factor are too sensitive to the small forces that were left on the initial structure to be given. Any error in HSE06's gap passes into these energies. Stiff modes rule the phonons' mean energy, and far softer ones the atoms' motion, so a Huang–Rhys factor made from that energy couldn't be trusted. The hole is taken from its band's edge, though by this method it first traps itself in this crystal, by 0.59 eV, which would lower the zero-phonon line by as much. In our tests in GaN, this method's emission peaks were 0.15 to 0.9 eV too low.", "With the Fermi level less than 0.79 eV above the valence-band top its energy is below zero, so it would form until it had pushed the Fermi level back. No growth is in equilibrium with so unstable a crystal. Its own atoms' chemical potentials are on average 0.16 eV higher than those that are used, and one element's may be many times that, which would shift the formation energies, but not the levels.", "At a charge of −2, where it isn't stable, the last carriers may be the band's own, which only so small a cell holds near the defect. The level (0/−1) lies inside r²SCAN's own conduction band, and would leave the gap if it moved with that edge to HSE06's. By this method, the last electron at a charge of −1 is bound hardly more deeply, if at all, than one that traps itself in the perfect crystal, which gains 0.39 eV with its self-interaction avoided. So it may belong or pass to the host, and that charge may not be stable. Only the nearest neighbours are listed, so longer bonds may be left out. HSE06 often makes so wide a gap too narrow, by a few tenths of an eV or, in the widest, by over 2 eV, so levels may lie further from one edge or both than is given, and one just inside the true gap may be missed. The edges' error also passes into the formation energies of charged states, and of those with a shallow or localised carrier."]}, "run_times": {"this_property": ["Our DFT code, r²SCAN single point (44 atoms, 24 k-points): 13 s on 4 vCPUs (AMD EPYC).", "Our DFT code, r²SCAN single point (44 atoms, 120 k-points): 17 s on 16 vCPUs (AMD EPYC).", "Our DFT code, r²SCAN single point with band energies, 2 runs (44 atoms, 24 k-points): 9 s (bands at 38 k-points) and 17 s (bands at 81 k-points) on 16 vCPUs (AMD EPYC).", "Our DFT code, HSE06 single point with band energies (44 atoms, 20 k-points, bands at 2 k-points): 2.2 min on 16 vCPUs (AMD EPYC).", "Our DFT code, r²SCAN single point with band energies (44 atoms, 60 k-points, bands at 4 k-points): 12 s on 16 vCPUs (AMD EPYC).", "Our DFT code, r²SCAN DFPT Γ-point phonons, permittivity and Born charges with their ground state (44 atoms, 24 k-points, further k-points of its own for the field's response): 76 s on 16 vCPUs (AMD EPYC).", "pydefect, finite-size charge corrections, 20 runs: 2 s each on 4 vCPUs (AMD EPYC), summing to 40 s.", "Our DFT code, r²SCAN+rVV10 single point, 5 runs (88 atoms, 1 k-point): from 27 s (charged cell) to 55 s (spin-polarised, charged cell) on 4 vCPUs (Intel Xeon), summing to 3.1 min.", "Our DFT code, r²SCAN+rVV10 single point with band energies (44 atoms, 60 k-points, bands at 4 k-points): 49 s on 4 vCPUs (Intel Xeon).", "Its runs, timed or not, include those on the perfect crystal, and any on an element, but not those behind its hull of competing phases."]}}